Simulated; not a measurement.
{"material": "amorphous B₄₉N₂₇Si₁₈C₆ at 2.467 g/cm³", "nominal_atomic_percent": {"B": 49.0, "C": 6.0, "N": 27.0, "Si": 18.0}, "how_its_cells_were_made": "Learned potentials (NEPs) cooled 6 melts of about 100 atoms (starting temperature 3500 to 4000 K) at 7.6 to 30 K/ps, at the stated density. Of several coolings of each, the amorphous one of lowest energy was annealed by the learned potential PET-MAD. The amorphous ones were 5 from NEP89. VASP, in r²SCAN+rVV10 without spin, then relaxed each glass's atoms at 0 K. Springs hindered gas molecules from forming while it was hot. The density is an input. So fast a quench leaves far more dangling bonds than a real film has, and the composition may really crystallise or unmix.", "remarks": ["Some of these results are doubtful; see the notes after them."], "cell": "Number 5 of 5. One cell's values scatter about the glass's.", "atoms_in_the_cell": {"B": 49, "C": 6, "N": 27, "Si": 18}, "structure": {"method": "A learned potential's quench, last relaxed in r²SCAN+rVV10 by our DFT code.", "cubic_cell_side_angstrom": 10.0, "positions_angstrom": {"B": [[7.32, 4.8, 0.28], [6.17, 8.55, 4.91], [1.77, 0.71, 2.68], [5.71, 1.67, 1.69], [9.87, 0.57, 1.93], [3.52, 3.26, 8.76], [7.03, 2.12, 8.9], [4.51, 7.5, 6.53], [8.28, 8.51, 2.99], [1.33, 9.69, 7.43], [9.15, 4.2, 8.45], [1.65, 1.61, 0.27], [5.89, 3.16, 3.81], [1.33, 0.0, 1.03], [7.18, 3.35, 2.37], [3.26, 7.78, 8.6], [1.94, 8.79, 9.87], [6.51, 1.11, 0.28], [2.65, 4.29, 9.91], [9.67, 0.64, 5.72], [7.44, 7.41, 0.96], [6.94, 5.86, 7.01], [3.68, 0.85, 2.84], [9.68, 10.0, 8.42], [8.35, 9.24, 5.91], [0.61, 6.2, 8.31], [3.67, 7.8, 1.19], [2.75, 1.89, 1.6], [8.23, 2.76, 4.88], [8.48, 6.31, 9.55], [8.28, 3.8, 1.21], [4.37, 4.41, 9.88], [1.72, 3.21, 0.92], [0.01, 0.75, 0.11], [8.63, 0.59, 7.11], [3.28, 1.65, 9.77], [8.36, 0.35, 3.89], [1.95, 2.86, 9.18], [8.33, 4.04, 5.9], [7.56, 1.84, 7.34], [1.92, 3.46, 6.16], [0.23, 1.17, 7.28], [9.78, 6.91, 1.79], [6.85, 7.61, 7.24], [8.21, 9.0, 7.98], [9.99, 6.96, 4.24], [4.41, 2.33, 7.6], [7.91, 3.51, 9.36], [2.19, 1.01, 5.04]], "C": [[2.79, 0.1, 3.87], [8.96, 7.39, 0.55], [1.15, 0.34, 6.04], [7.6, 9.19, 4.59], [6.9, 6.2, 10.0], [2.45, 9.11, 8.34]], "N": [[3.37, 7.46, 5.59], [3.19, 4.62, 3.06], [5.58, 3.07, 2.34], [9.12, 1.51, 4.57], [9.31, 5.61, 8.66], [8.87, 9.88, 2.68], [2.8, 7.44, 0.04], [7.12, 8.21, 2.08], [4.28, 7.04, 7.96], [5.81, 8.0, 6.21], [4.86, 8.5, 0.88], [3.14, 7.46, 2.53], [5.07, 3.57, 4.87], [5.9, 4.95, 7.34], [2.66, 4.69, 5.89], [1.31, 6.4, 4.26], [0.79, 6.49, 6.93], [5.05, 0.67, 2.47], [0.91, 5.92, 1.6], [9.35, 7.41, 3.05], [6.93, 8.6, 8.51], [7.33, 2.84, 6.26], [8.37, 8.05, 6.79], [2.42, 2.47, 5.16], [8.09, 5.41, 6.2], [5.18, 8.49, 3.89], [7.31, 3.01, 3.74]], "Si": [[0.01, 8.59, 9.7], [5.64, 3.42, 6.54], [5.19, 2.57, 9.58], [9.26, 6.72, 6.06], [0.35, 2.09, 3.23], [2.21, 6.06, 2.85], [2.1, 6.3, 5.81], [5.64, 8.99, 2.34], [3.85, 3.7, 1.68], [0.16, 3.98, 1.81], [3.5, 8.36, 4.06], [0.64, 3.05, 7.64], [8.4, 1.88, 0.52], [1.76, 6.01, 9.92], [3.4, 3.84, 4.59], [3.91, 0.41, 8.36], [5.33, 5.76, 8.8], [5.7, 9.41, 9.49]]}}, "density": {"method": "It's an input.", "g_per_cm3": 2.47}, "pressure": {"method": "The static pressure at that density, in r²SCAN+rVV10 by our DFT code.", "known_error": "It was within 1.5 GPa of VASP's in 19 films. It depends on the quench, and isn't a prediction of a deposited film's stress.", "gpa": 0.1}, "thermal_conductivity": {"method": "Calculated by the harmonic theory of Allen and Feldman, in r²SCAN+rVV10 without spin, by our plane-wave PAW DFT code. That relaxed the cell's atoms again at its volume, to 0.003 eV/Å, and found its force constants by perturbation theory, at 500 eV and the k-point (¼, ¼, ¼). They were interpolated to 4×4×4 wavevectors, with the long-ranged forces of the Born charges. A mode's diffusivity sums its couplings to the others by the heat flux, and we gave that sum's delta function a Gaussian's standard deviation of 2 meV, which is four spacings of the lower half of the modes. The modes have Bose–Einstein statistics, and the structure is frozen at every temperature. Anharmonicity, the long free paths of sound waves, any electrons' heat and a film's interfaces are left out.", "known_error": "It failed its check, and can read far too low. For 17 films of silicon nitride, silicon and carbon at room temperature, it gave a median 0.7 of the measured value, and 0.4 to 1.0 for eight in ten. It told them apart no better than one constant does. Hydrogenated silicon came out at a third of the measured value, and a bulk diamond-like carbon at under a tenth. Three carbon films read 0.8 to 1.5 at room temperature, and 0.4 to 0.9 at 100 K.", "cautions": ["Some of these results are doubtful; see the notes after them."], "at_300_k_w_per_m_k": 1.28, "along_x_y_and_z_at_300_k_w_per_m_k": [1.32, 1.1, 1.41], "by_temperature_w_per_m_k": {"100 K": 0.46, "150 K": 0.75, "200 K": 0.978, "250 K": 1.15, "300 K": 1.28, "400 K": 1.44, "500 K": 1.54, "600 K": 1.61}, "notes_on_the_results": {"cautions": ["In this cell, halving or doubling the Gaussian changes the value at 100 K by 23%."]}}, "dielectric_response": {"method": "Perturbation theory in r²SCAN+rVV10 by our DFT code, on a shifted 2×2×2 mesh, with the ions' part from the harmonic modes at Γ. One soft mode can dominate that part in a cell.", "known_error": "These weren't checked against measurements, and defect levels in a quenched cell's gap can inflate them. In 16 cells the electronic constant was a median 7% above that of a method in VASP, and the static one 11%.", "electronic_dielectric_constant": 8.52, "static_dielectric_constant": 12.4, "mean_born_charges_e": {"B": 0.81, "C": -2.34, "N": -2.61, "Si": 2.5}}, "notes_on_the_results": {"remarks": ["1 of the 6 melts ended with crystallites or stacked layers, and is left out."]}, "run_times": ["r²SCAN+rVV10 relaxation, perturbation theory with a field and Allen–Feldman sums in our DFT code (100 atoms): 465 s on 16 vCPUs (AMD EPYC)."]}